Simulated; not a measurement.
{"formula": "NaCa2MoF8", "space_group": "Cmmm", "property": "effective masses", "method": {"name": "r²SCAN+U without spin–orbit coupling or phonons, as the bare bands' conductivity masses, averaged over each edge's carriers at 300 K", "program": "The DFT code and BoltzTraP2 26.3.1"}, "notes": ["A carrier's mass is the harmonic mean over directions.", "The distance to the next band is the least at one k-point, among the states within 0.1 eV of the edge.", "A density-of-states mass is that of one band with both spins which would hold as many carriers.", "The moments are held in their order, which a real crystal may have lost at 300 K. Another order, even of nearly the same energy, can halve or double a heavy mass.", "Values are capped at 50 mₑ. A heavier mass is only rough, and the interpolation's noise can make it far too light.", "These masses can depend strongly on the U, and with the same U two codes differed by a quarter in one of our tests. Real carriers in such a crystal may hop as small polarons, which are left out.", "Coordinates of k are in the reciprocal axes of the conventional cell.", "The remaining notes are on the crystal's structure and ground state.", "The gap in r²SCAN+U may be too narrow, but a U on Mo or W can also open a gap in a crystal that is really a metal.", "r²SCAN+U can choose the wrong magnetic order, or give one to a crystal that really has none."], "caution": "Some of these results are doubtful; see the notes after them.", "structure": {"cell": {"a": 7.09, "b": 7.207, "c": 7.062}, "sites": [["Na", "2a", 0, 0, 0], ["Ca", "4l", 0, 0.5, 0.2437], ["Mo", "2d", 0, 0, 0.5], ["F", "4g", 0.3071, 0, 0], ["F", "4h", 0.2944, 0, 0.5], ["F", "8n", 0, 0.1891, 0.2804]], "relaxed_in": "r²SCAN+U (U = 2.7 eV on Mo)", "starting_structure": "a calculated one from the Alexandria database"}, "values": {"electron_mass_mₑ": 0.68, "electron_masses_by_direction_mₑ": {"along a": 0.64, "along c": 0.69, "along b": 0.7}, "electron_density_of_states_mass_mₑ": 0.44, "effective_density_of_conduction_states_at_300_K_per_cm3": 7.4e+18, "conduction_bottom_at": "Γ", "distance_to_the_next_conduction_band_of_its_spin_eV": 0.16, "distance_to_the_conduction_bottom_of_the_other_spin_eV": 0.05, "hole_mass_mₑ": 34, "hole_masses_by_direction_mₑ": {"along b": 18, "along c": "over 50", "along a": "over 50"}, "hole_density_of_states_mass_mₑ": 21, "effective_density_of_valence_states_at_300_K_per_cm3": 2.4e+21, "valence_top_at": "zone-boundary point k = (0.5, 0.5, 0.5)", "distance_to_the_next_valence_band_of_its_spin_eV": 0.0, "distance_to_the_valence_top_of_the_other_spin_eV": 2.58}, "ground_state": {"method": "r²SCAN+U", "program": "dft", "energy_above_hull_meV_per_atom": 40, "magnetic_order": "ferromagnetic", "kind_of_order_is_decided_in_this_method": false}, "notes_on_the_results": {"notes": ["The valence band comes within 0.02 eV of its top at Γ too.", "Holes, whose edge lies at the zone-boundary point k = (0.5, 0.5, 0.5): 17.6 mₑ along b, 52 along c and 77 along a, with a harmonic mean of 33.7. Their band comes within 0.02 eV of that edge at Γ, where the gap counts as direct. Their density-of-states mass, that of one band with both spins which would hold as many carriers as all their valleys do, is 21.0 mₑ. At the edge's own wavevector, the next band of its spin lies 0.07 eV lower. Among the states within 0.1 eV of the edge, that vertical distance falls to zero. The other spin's edge lies about 2.58 eV lower.", "HSE06 puts a band edge in another valley, so the masses may differ from these.", "A check of the slopes at some points suggests that the interpolation makes the holes about 8% too heavy.", "The remaining notes are on the crystal's structure and ground state.", "The crystal's relaxation moved far from the starting structure.", "The crystal's relaxation began in space group P2/m with 12 atoms in the primitive cell, and ended within 0.03 Å of the higher symmetry of space group Cmmm.", "The magnetic order is undecided, since the lowest states are too close to rank with confidence."], "on_the_method": {"known_error": "We have no test on magnets or on bands as narrow as its holes', whose masses depend strongly on the functional and the U, and whose real carriers often hop as small polarons."}}, "run_times": {"this_property": ["r²SCAN+U single point with band energies, 5 runs (12 atoms, 240 k-points, spin-polarised): from 18 s (bands at 86 k-points) to 36 s (bands at 320 k-points) on 16 vCPUs (Intel Xeon), summing to 2.2 min.", "BoltzTraP2, band interpolation and Boltzmann transport (12 atoms, 8 bands, 538 irreducible k-points): 7 s on 4 vCPUs (AMD EPYC).", "Together these used 35 vCPU-minutes."]}}